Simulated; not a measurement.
{"formula": "Li2SrTa2O7", "space_group": "Cmcm", "property": "band gap under pressure", "method": {"name": "r²SCAN, from cells of slightly less and more volume with the shape and atoms relaxed, at 0 K", "program": "dft", "known_error": "In our tests of r²SCAN on nine mostly stiff crystals without moments, the gap's dE/d ln V was on average 1.0 eV from the measured one and its dE/dP 7 meV per GPa, though a soft crystal's error per GPa can be many times that."}, "notes": ["The slopes leave out spin–orbit coupling, which can change them.", "The remaining notes are on the crystal's structure and ground state.", "The gap in r²SCAN is typically 20 to 30% too narrow, by our tests."], "caution": "Some of these results are doubtful; see the notes after them.", "structure": {"cell": {"a": 18.1, "b": 5.586, "c": 5.576}, "sites": [["Li", "8e", 0.24, 0, 0], ["Sr", "4c", 0, 0.2449, 0.25], ["Ta", "8g", 0.1155, 0.7463, 0.25], ["O", "4c", 0, 0.7911, 0.25], ["O", "8e", 0.115, 0, 0], ["O", "8e", 0.4044, 0, 0], ["O", "8g", 0.2182, 0.7202, 0.25]], "relaxed_in": "r²SCAN", "starting_structure": "a calculated one from the Materials Project"}, "values": {"gap_slope_with_pressure_meV_per_GPa": null, "gap_slope_with_log_volume_eV": null, "least_direct_gap_slope_with_log_volume_eV": null, "hydrostatic_bulk_modulus_GPa": 111}, "ground_state": {"method": "r²SCAN", "program": "dft", "energy_above_hull_meV_per_atom": 0, "band_gap_eV": 2.87, "band_gap_with_spin_orbit_eV": 2.86, "magnetic_order": "none"}, "notes_on_the_results": {"notes": ["With 2% less and more volume (steps of 0.02 in ln V), and the shape and atoms relaxed, the pressure changes by +2.32 and −2.12 GPa, which is a bulk modulus of 111 GPa. Each 1% of volume changes a by 0.73%, b by 0.13% and c by 0.15%.", "The r²SCAN gap changes by +12 meV when squeezed and by −31 meV when stretched. Those make no single slope. The squeezed side alone gives a dE/d ln V of −0.61 eV and the stretched side −1.53, and neither counts as a result.", "The least direct gap changes by +14 meV when squeezed and by −31 meV when stretched. Those make no single slope. The squeezed side alone gives a dE/d ln V of −0.69 eV and the stretched side −1.56, and neither counts as a result."]}, "run_times": {"this_property": ["r²SCAN relaxation in a fixed cell, 6 runs (24 atoms, 128 k-points): from 11 s (3 steps) to 61 s (5 steps) on 16 vCPUs, summing to 3.0 min.", "r²SCAN single point with band energies, 3 runs (24 atoms, 36 k-points, bands at 28 k-points): 4 to 9 s each on 16 vCPUs, summing to 20 s.", "Together these used 53 vCPU-minutes."]}}